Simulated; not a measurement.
{"formula": "FeS2", "space_group": "Pnnm", "property": "Mössbauer parameters", "of": {"nucleus": "57Fe"}, "method": {"name": "r²SCAN", "program": "dft", "known_error": "In our tests its isomer shifts missed 37 measured ones by 0.07 mm/s on average, and its splittings were typically a quarter off, but far more in FeSi, FeP and FeSe and where d orbitals are nearly degenerate."}, "notes": ["The parameters are for atoms at rest. The splitting has the sign of eQVzz, for the excited nucleus's tabulated quadrupole moment Q of +160 mb (Stone, IAEA, INDC(NDS)-0833, 2021).", "The isomer shift is against α-iron, at room temperature, from the density at the nucleus by a straight line that is fitted to measured shifts.", "Where the asymmetry is near 1, the signs and Vzz's axis say little.", "The remaining notes are on the crystal's structure and ground state.", "The gap in r²SCAN is typically 20 to 30% too narrow, by our tests."], "values": {"sites": {"Fe": {"isomer_shift_mm_per_s": 0.25, "quadrupole_splitting_mm_per_s": -0.47, "Vzz_1e21_V_per_m2": -2.54, "asymmetry": 0.81, "Vzz_axis": "along c"}}}, "structure": {"cell": {"a": 4.431, "b": 5.4, "c": 3.379}, "sites": [["Fe", "2a", 0, 0, 0], ["S", "4g", 0.201, 0.3778, 0]], "relaxed_in": "r²SCAN", "starting_structure": "a measured one from the Crystallography Open Database"}, "measured": ["The measured isomer shift of its Fe atoms is 0.277 mm/s, against α-iron, at 298 K, by Mössbauer spectroscopy, on powders (Evans et al., Geochimica et Cosmochimica Acta, 1982).", "The measured quadrupole splitting of its Fe atoms is 0.503 mm/s, at 298 K, by Mössbauer spectroscopy, on powders (Evans et al., Geochimica et Cosmochimica Acta, 1982)."], "ground_state": {"method": "r²SCAN", "program": "dft", "energy_above_hull_meV_per_atom": 0, "magnetic_order": "none"}, "notes_on_the_results": {"notes": ["By Löwdin's projections, Fe's d orbitals hold 6.98 electrons, and dxy + dx²−y² − (dxz + dyz)/2 − dz² is −0.06, with z along the axis of Vzz. These counts move charge from anions to cations, so they compare only between sites with like neighbours, and to about 0.03 electron. A positive imbalance makes Vzz more positive, but uneven p orbitals, which aren't counted, often outweigh it."]}, "run_times": {"this_property": ["r²SCAN single point with electric field gradients (6 atoms, 480 k-points): 6 s on 4 vCPUs (Intel Xeon).", "r²SCAN single point (6 atoms, 480 k-points): 6 s on 4 vCPUs (AMD EPYC).", "Together these used 48 vCPU-seconds."]}}